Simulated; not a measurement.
{"material": "amorphous In₆₄Sn₂₉Ga₇ oxide", "family": "amorphous oxide semiconductors", "design": {"base": "In", "second": "Sn", "second_percent": 29, "third": "Ga", "third_percent": 7, "fourth": null, "fourth_percent": 0}, "nominal_atomic_percent": {"Ga": 2.65, "In": 24.2, "O": 62.19, "Sn": 10.96}, "method": "One cell of this glass, which learned potentials quenched from the melt and DFT then relaxed. One cell's values scatter about the glass's. Springs kept the hot anions from pairing. So fast a quench leaves more disorder than a real glass has, and the composition may really crystallise or unmix. VASP then calculated the cells in r²SCAN+rVV10 at one k-point, without spin. A cell counts as relaxed if no force is over 0.15 eV/Å. A learned potential proposes how the ions follow a strain or a field, and directions in which it slides are pinned. That can leave one cell's modulus a fifth too high. The moduli are Voigt's averages, an upper bound. Neighbours are counted within 1.32 times the cation's usual distance to its three nearest anions, and their means are over the cations. The mean bond length averages each kind of bond's median. The formation energy is from the elements' crystals and molecules, whose runs had their own cutoff and k-meshes, with no correction. The electrons' responses are plain r²SCAN's. ε∞ is from our DFT code, by perturbation theory on a 3×3×3 mesh, with the cells as VASP had relaxed them. The ions' part of κ is VASP's, with Born charges from a finite field at one k-point. The spectrum is VASP's, of independent electrons on a 3×3×3 mesh, with the empty bands raised by HSE06's shift. Tauc's line is fitted where α is 30,000 to 200,000 per cm, and no gap is given where it ends well below the cells' lowest transitions. The index is at 633 nm, from our DFT code's ε∞, with that spectrum's dispersion.", "check_against_measurements": {"summary": "Against measurements on dense films and bulk glasses of oxides and oxynitrides, this method's mean error, and its root-mean-square error in a change, were: density 1% low and 5% (45 cases); Young's modulus 18% low and 21% (29 cases); index 1% high and 3% (34 cases); dielectric constant κ 3% low and 37% (76 cases); Tauc gap 13% low and 23% (31 cases, and 1 with no value). Over amorphous materials of all sorts, they were 1% high and 2% for 50 bond lengths, and 1% high and 13% for 53 coordination numbers. No formation energy or thermal conductivity was compared. Those cases had ε∞ from VASP's finite field at one k-point, so the index and κ with our DFT code's ε∞ haven't been compared with measurements.", "properties": {"density": {"bar": "met", "least_change_taken_as_resolved": "12%"}, "Young's modulus": {"bar": "missed, with an error in a change of 21% (23% among films), against a bar of 11% and 64% for predicting no change", "least_change_taken_as_resolved": "26%"}, "refractive index": {"bar": "missed, with an error in a change of 4.1% among films, against a bar of 3.5% and 19% for predicting no change", "least_change_taken_as_resolved": "7%"}, "dielectric constant κ": {"bar": "missed, with an error in a change of 37% (45% among films), against a bar of 15% and 90% for predicting no change", "least_change_taken_as_resolved": "57%"}, "mean bond length": {"bar": "missed, with an error in a change of 2.7% among films, against a bar of 2% and 22% for predicting no change", "least_change_taken_as_resolved": "4%"}, "mean coordination number": {"bar": "missed, with an error in a change of 13% (15% among films), against a bar of 10% and 69% for predicting no change", "least_change_taken_as_resolved": "17%"}}}, "atoms_in_the_cell": {"Ga": 2, "In": 24, "O": 61, "Sn": 11}, "density_g_per_cm3": 6.629, "youngs_modulus_gpa": 97.944, "mean_coordination": 5.703, "mean_bond_length_angstrom": 2.125, "formation_energy_ev_per_atom": -1.761, "static_dielectric_constant": 15.29, "refractive_index": 2.15, "bulk_modulus_gpa": 92.806, "shear_modulus_gpa": 36.985, "electronic_dielectric_constant": 4.359, "hse06_gap_between_levels_at_gamma_ev": 2.351, "failures": [], "structure_from_the_learned_potential": {"cubic_cell_side_angstrom": 10.907, "positions_angstrom": {"Ga": [[0.423, 8.602, 10.696], [2.595, 2.896, 6.773]], "In": [[7.32, 2.182, 3.474], [5.564, 5.835, 10.851], [8.511, 4.113, 0.711], [2.142, 10.618, 4.22], [4.896, 4.916, 6.089], [2.578, 10.703, 1.077], [6.17, 9.705, 10.487], [10.875, 4.162, 9.034], [0.026, 2.005, 1.138], [0.325, 8.069, 3.183], [8.94, 9.445, 8.213], [7.881, 7.601, 2.516], [3.253, 7.537, 1.454], [8.096, 1.461, 9.525], [2.046, 9.833, 7.733], [2.338, 6.967, 9.138], [8.917, 10.216, 1.335], [0.812, 2.7, 4.133], [0.504, 5.358, 1.209], [7.331, 4.082, 8.226], [9.277, 4.956, 3.982], [5.402, 10.428, 2.634], [5.017, 1.33, 7.995], [4.063, 2.233, 4.217]], "O": [[7.889, 8.897, 6.326], [3.475, 1.667, 0.584], [1.9, 9.107, 9.742], [6.751, 5.76, 9.183], [9.698, 5.36, 10.392], [0.289, 4.547, 4.846], [6.968, 9.313, 1.597], [10.836, 9.378, 1.354], [9.549, 2.536, 10.612], [5.148, 4.216, 1.204], [9.338, 3.554, 7.786], [7.119, 6.393, 4.03], [0.369, 9.661, 4.584], [10.584, 1.436, 5.427], [5.89, 0.798, 9.901], [9.02, 1.071, 2.53], [2.313, 1.693, 5.351], [2.617, 3.714, 3.529], [3.885, 6.851, 10.443], [2.282, 9.07, 2.514], [2.795, 4.719, 6.3], [8.522, 3.16, 4.877], [7.146, 8.435, 9.219], [1.184, 7.173, 5.143], [7.099, 2.106, 7.617], [3.111, 9.835, 5.826], [1.147, 0.788, 10.785], [6.953, 4.936, 6.401], [1.796, 6.322, 2.621], [3.568, 0.537, 2.988], [9.359, 6.609, 5.344], [0.738, 0.988, 2.907], [4.29, 3.017, 9.401], [5.441, 3.813, 4.236], [2.956, 0.728, 8.385], [5.832, 0.908, 4.395], [7.039, 3.253, 10.306], [9.744, 8.33, 9.893], [4.401, 9.58, 0.847], [0.041, 8.956, 7.402], [2.954, 7.876, 7.42], [8.913, 6.827, 7.795], [7.567, 6.397, 0.733], [9.256, 0.582, 7.955], [5.18, 6.807, 1.945], [0.752, 5.971, 8.158], [5.538, 7.053, 6.639], [1.216, 3.693, 10.782], [8.287, 10.537, 10.363], [1.273, 6.966, 0.15], [5.564, 10.386, 7.296], [9.025, 9.229, 3.301], [9.85, 6.549, 2.519], [1.443, 2.91, 8.184], [4.452, 2.746, 6.53], [8.207, 0.474, 5.23], [7.611, 4.18, 2.562], [5.489, 9.081, 4.428], [6.21, 1.43, 1.793], [3.965, 6.407, 4.578], [10.377, 3.791, 2.189]], "Sn": [[7.518, 6.895, 6.2], [5.797, 5.211, 2.93], [2.108, 5.473, 4.486], [10.792, 7.076, 6.708], [8.37, 6.884, 9.784], [4.104, 8.103, 5.753], [6.564, 10.298, 5.655], [5.315, 2.395, 0.236], [2.415, 2.165, 9.826], [9.866, 0.04, 4.115], [8.965, 1.994, 6.506]]}}, "structure_relaxed_by_dft": {"cubic_cell_side_angstrom": 10.905, "positions_angstrom": {"Ga": [[0.414, 8.623, 10.704], [2.597, 2.912, 6.766]], "In": [[7.311, 2.197, 3.477], [5.563, 5.816, 10.849], [8.5, 4.109, 0.713], [2.132, 10.612, 4.206], [4.909, 4.918, 6.088], [2.57, 10.688, 1.061], [6.154, 9.689, 10.467], [10.877, 4.171, 9.033], [0.027, 2.008, 1.133], [0.32, 8.066, 3.19], [8.945, 9.452, 8.226], [7.874, 7.597, 2.512], [3.25, 7.529, 1.449], [8.098, 1.459, 9.522], [2.047, 9.841, 7.728], [2.328, 6.98, 9.141], [8.886, 10.228, 1.34], [0.824, 2.702, 4.122], [0.486, 5.367, 1.203], [7.333, 4.076, 8.214], [9.284, 4.949, 3.98], [5.394, 10.41, 2.631], [5.019, 1.333, 8.0], [4.074, 2.216, 4.22]], "O": [[7.891, 8.895, 6.34], [3.467, 1.652, 0.58], [1.908, 9.133, 9.76], [6.742, 5.748, 9.175], [9.694, 5.354, 10.387], [0.301, 4.553, 4.84], [6.95, 9.306, 1.586], [10.816, 9.4, 1.372], [9.536, 2.528, 10.619], [5.146, 4.204, 1.22], [9.343, 3.55, 7.79], [7.105, 6.403, 4.037], [0.356, 9.657, 4.594], [10.594, 1.442, 5.42], [5.882, 0.795, 9.906], [9.01, 1.082, 2.535], [2.319, 1.691, 5.348], [2.64, 3.712, 3.527], [3.866, 6.8, 10.446], [2.271, 9.059, 2.515], [2.802, 4.736, 6.287], [8.534, 3.156, 4.877], [7.139, 8.423, 9.204], [1.202, 7.18, 5.137], [7.104, 2.094, 7.604], [3.109, 9.836, 5.812], [1.133, 0.786, 10.767], [6.972, 4.934, 6.389], [1.793, 6.313, 2.609], [3.574, 0.531, 2.982], [9.369, 6.622, 5.322], [0.738, 0.987, 2.895], [4.286, 3.028, 9.409], [5.455, 3.799, 4.245], [2.963, 0.727, 8.389], [5.842, 0.902, 4.403], [7.029, 3.256, 10.308], [9.728, 8.327, 9.906], [4.385, 9.557, 0.829], [0.052, 8.951, 7.417], [2.978, 7.894, 7.438], [8.918, 6.8, 7.79], [7.565, 6.396, 0.726], [9.284, 0.588, 7.963], [5.174, 6.8, 1.937], [0.761, 5.97, 8.146], [5.541, 7.05, 6.635], [1.216, 3.691, 10.784], [8.274, 10.53, 10.355], [1.253, 6.973, 0.143], [5.565, 10.379, 7.305], [8.984, 9.24, 3.314], [9.846, 6.553, 2.504], [1.448, 2.926, 8.185], [4.465, 2.759, 6.541], [8.219, 0.464, 5.255], [7.608, 4.196, 2.57], [5.5, 9.071, 4.432], [6.198, 1.424, 1.803], [3.976, 6.41, 4.555], [10.37, 3.791, 2.19]], "Sn": [[7.525, 6.894, 6.194], [5.783, 5.214, 2.944], [2.118, 5.477, 4.469], [10.799, 7.078, 6.697], [8.362, 6.875, 9.773], [4.103, 8.1, 5.753], [6.568, 10.292, 5.662], [5.307, 2.389, 0.245], [2.41, 2.165, 9.823], [9.858, 0.043, 4.116], [8.976, 1.991, 6.506]]}}, "run_times": ["r²SCAN response to a field in our DFT code, 4 runs (98 to 103 atoms): 27 to 32 s each on one H100."]}